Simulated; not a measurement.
{"formula": "Zr3Pt4Zn2", "space_group": "C2/m", "property": "Bader charges", "method": {"name": "r²SCAN, with Bader's analysis of the density", "program": "our DFT code", "known_error": "In our tests on over 100 crystals, our DFT code's and VASP's mean charges of an element differed by 0.01 e in the median, and by about 0.3 e at most, in perchlorates, where our DFT code's match a calculation with all the electrons."}, "notes": ["Sites are numbered by element in the order of the structure's list, and are given only where an element's atoms differ by 0.05 e or more.", "A Bader charge is not an oxidation state: in a salt it's usually smaller, and in an alloy it also counts how the atoms share the space.", "Our own script averages the atoms' charges, and gives any maximum of the density on a bond between two like atoms of a non-metal or metalloid to those atoms.", "Electrons between the atoms, as in an electride, count as an atom's unless the density has a maximum there.", "The values leave out spin–orbit coupling."], "values": {"mean_charges_e": {"Zr": 1.81, "Pt": -1.42, "Zn": 0.13}, "charges_of_unlike_sites_e": {"Zr1": 1.89, "Zr2": 1.77, "Pt1": -1.51, "Pt2": -1.34}, "mean_basin_volumes_Å3": {"Zr": 13.1, "Pt": 22.8, "Zn": 14.1}}, "structure": {"cell": {"a": 8.208, "b": 4.692, "c": 8.429, "beta": 102.24}, "sites": [["Zr", "2a", 0, 0, 0], ["Zr", "4i", 0.3728, 0, 0.2602], ["Pt", "4i", 0.0493, 0, 0.334], ["Pt", "4i", 0.3128, 0, 0.9278], ["Zn", "4i", 0.268, 0, 0.5989]], "relaxed_in": "r²SCAN", "starting_structure": "a calculated one from the Alexandria database"}, "ground_state": {"method": "r²SCAN", "program": "our DFT code", "energy_above_hull_meV_per_atom": 88, "magnetic_order": "none"}, "run_times": {"this_property": ["Our DFT code, r²SCAN single point with Bader charges (9 atoms, 576 k-points): 17 s on 16 vCPUs (AMD EPYC)."]}}